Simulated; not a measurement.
{"formula": "SrPd2SnSb", "space_group": "P4/nmm", "property": "relaxed structure and formation energy", "method": {"name": "r²SCAN", "program": "dft", "known_error": "On compounds other than oxides and halides in our tests, it missed measured formation enthalpies by 0.06 eV per atom and volumes by 1.6% on average. Its competing phases and elements may have used any of our builds. Put on one zero, their energies agreed within 0.13 meV per atom in nine of ten, but about one magnetic run in fifty ended in another state."}, "notes": ["The values with spin–orbit coupling rest on a further run, with no atom moved. All the others leave it out.", "The hull is built from a list of measured and predicted phases of these elements, in the same method. Most of those were relaxed by a learned potential and then loosely by DFT, which in a few left the potential's cell as it was.", "In our tests the cohesive energies of 22 transition metals missed by 0.4 eV per atom on average, and a compound carries its elements' errors in proportion.", "The states at the Fermi level are averaged over about 0.1 eV.", "A label such as Pd1 counts that element's sites, in the structure's order.", "r²SCAN puts grey tin, the reference for Sn, about 0.1 eV per atom too far below white tin, the metal (against the real difference in Mehl et al., arXiv:2010.07168). So a metal's formation energy can be about 0.1 eV too high for each Sn atom, as our fit to measured intermetallics also finds, with a wide scatter. That changes its energy above the hull only where elemental Sn is a competing phase."], "structure": {"origin_choice": 2, "cell": {"a": 4.593, "c": 10.965}, "sites": [["Sr", "2c", 0.25, 0.25, 0.2416], ["Pd", "2a", 0.75, 0.25, 0], ["Pd", "2c", 0.25, 0.25, 0.6313], ["Sn", "2b", 0.75, 0.25, 0.5], ["Sb", "2c", 0.25, 0.25, 0.8726]], "relaxed_in": "r²SCAN", "before_relaxation": {"source": "a calculated one from the Open Quantum Materials Database", "space_group": "P2_1/m", "cell": {"a": 4.68, "b": 4.643, "c": 10.838, "beta": 91.42}, "sites": [["Sr", "2e", 0.2418, 0.25, 0.2412], ["Pd", "2e", 0.2583, 0.25, 0.6313], ["Pd", "2e", 0.7869, 0.25, 0.0006], ["Sn", "2e", 0.7512, 0.25, 0.5007], ["Sb", "2e", 0.2756, 0.25, 0.8754]]}}, "values": {"formation_energy_eV_per_atom": -0.815, "energy_above_hull_meV_per_atom": 0, "cohesive_energy_eV_per_atom": 3.98, "band_gap_eV": 0.0, "states_at_fermi_level_per_eV_per_atom": 0.46, "unenhanced_sommerfeld_coefficient_mJ_per_K2_per_mol_of_atoms": 1.09, "density_g_per_cm3": 7.77, "volume_Å3_per_atom": 23.14, "magnetic_order": "none", "formation_energy_with_spin_orbit_eV_per_atom": -0.81, "band_gap_with_spin_orbit_eV": 0.0, "states_at_fermi_level_with_spin_orbit_per_eV_per_atom": 0.46, "dimensions_of_bonding": 3, "is_polar": false, "nearest_neighbours_Å": {"Pd–Sb": 2.65, "Pd–Sn": 2.71, "Sr–Sb": 3.48}, "neighbours": {"Sr": "4 Sb at 3.48 Å, 8 Pd (4 at 3.51 and 4 at 3.53 Å) and 4 Sn at 3.65 Å [1 more Sb at 4.05 Å]", "Pd1": "4 Sb at 2.69 Å, 4 Pd at 3.25 Å and 4 Sr at 3.51 Å", "Pd2": "1 Sb at 2.65 Å, 4 Sn at 2.71 Å and 4 Sr at 3.53 Å", "Sn": "4 Pd at 2.71 Å, 4 Sn at 3.25 Å and 4 Sr at 3.65 Å [distorted cuboctahedron]", "Sb": "5 Pd (1 at 2.65 and 4 at 2.69 Å) and 4 Sr at 3.48 Å [1 more Sr at 4.05 Å]"}, "lowest_mixture_of_other_formulas": [{"formula": "SrPdSb", "space_group": "P-6m2", "share_of_atoms": 0.6, "formation_energy_eV_per_atom": -1.013, "structure_is_by_analogy": true}, {"formula": "PdSn", "space_group": "Pnma", "share_of_atoms": 0.4, "formation_energy_eV_per_atom": -0.503, "structure_is_from": "the Materials Project"}], "energy_above_that_mixture_meV_per_atom": -6}, "notes_on_the_results": {"notes": ["DFT reaches this structure both by itself and after a learned potential has taken the relaxation's first steps. No distortion of lower symmetry was looked for, except any that an order of spins or orbitals brings, so the crystal may be unstable against one.", "The crystal's relaxation began in space group P2_1/m with 10 atoms in the primitive cell, and ended within 0.03 Å of the higher symmetry of space group P4/nmm.", "The formation energy is relative to fcc Sr (ferromagnetic in r²SCAN, unlike the real metal; the moments lower that metal by about 8 meV per Sr atom), fcc Pd (ferromagnetic in r²SCAN, unlike the real metal; the moments lower that metal by about 10 meV per Pd atom), grey Sn and rhombohedral Sb.", "Another structure of this formula, one from OQMD in space group P2_1/m, is level with the crystal, and has nearly the same volume.", "No lower state came from starting with parallel or opposed spins."]}, "run_times": {"relaxation_and_ground_state": ["The learned potential PET-MAD, first guess at the structure, which DFT may not use (10 atoms): 11 s on 4 vCPUs (Intel Xeon).", "r²SCAN single point, 3 runs (10 atoms): from 12 s (128 k-points, light settings) to 17 s (50 k-points, spin-polarised) on 4 vCPUs (AMD EPYC), summing to 44 s.", "r²SCAN single point, 7 runs (spin-polarised, light settings): from 10 s (10 atoms, 128 k-points) to 24 s (20 atoms, 64 k-points) on 16 vCPUs (AMD EPYC), summing to 1.8 min.", "r²SCAN relaxation, 5 runs (10 atoms): from 8 s (60 k-points, 4 steps) to 37 s (168 k-points, 13 steps) on 16 vCPUs (AMD EPYC), summing to 1.7 min.", "r²SCAN single point with band energies (10 atoms, 196 k-points, bands at 265 k-points): 14 s on 16 vCPUs (AMD EPYC).", "r²SCAN single point with density of states (10 atoms, 96 k-points, 768-point k-mesh for the density of states): 17 s on 16 vCPUs (AMD EPYC).", "r²SCAN+SOC single point with density of states (10 atoms, 96 k-points, 768-point k-mesh for the density of states): 62 s on 16 vCPUs (AMD EPYC).", "Together these used 84 vCPU-minutes."]}}